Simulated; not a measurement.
{"formula": "SiS2", "space_group": "I-42d", "property": "electric field gradients and quadrupole couplings", "method": {"name": "r²SCAN", "program": "dft", "known_error": "In our tests on 74 crystals, 83 quadrupole couplings of various elements lay typically 10% from the measured ones, and within 25% four times in five, though small ones can be far off."}, "notes": ["The gradients are for atoms at rest. Vzz is the tensor's principal value of largest size. A coupling is the size of eQVzz/h, for the isotope's tabulated quadrupole moment Q (Stone, IAEA, INDC(NDS)-0833, 2021).", "The remaining notes are on the crystal's structure and ground state.", "The measured crystal that matches it was made under high pressure, and may be only metastable at normal pressure.", "A real form can lie above another if it is made at high pressure or temperature. DFT can also misrank two forms, as r²SCAN puts rutile above anatase, and hcp Co above bcc.", "The gap in r²SCAN is typically 20 to 30% too narrow, by our tests."], "caution": "Some of these results are doubtful; see the notes after them.", "structure": {"cell": {"a": 5.553, "c": 8.698}, "sites": [["Si", "4a", 0, 0, 0], ["S", "8d", 0.2177, 0.25, 0.125]], "relaxed_in": "r²SCAN", "starting_structure": "a measured one from the Crystallography Open Database"}, "values": {"sites": {"Si": {"Vzz_1e21_V_per_m2": 0.73, "asymmetry": 0.0}, "S": {"Vzz_1e21_V_per_m2": -13.5, "asymmetry": 0.88, "Vzz_axis": "at 89° to its shortest bond (to Si)", "isotope": "33S", "quadrupole_coupling_size_MHz": 22.7, "highest_NQR_line_MHz": 12.8}}}, "ground_state": {"method": "r²SCAN", "program": "dft", "energy_above_hull_meV_per_atom": 22, "magnetic_order": "none"}, "notes_on_the_results": {"notes": ["By Löwdin's projections, S's p orbital along the axis of Vzz holds 1.78 electrons, and the two across it 1.39 each on average. These counts move charge from anions to cations, so they compare only between sites with like neighbours, and to about 0.03 electron. They can explain a change of tens of percent in a gradient, but no smaller one.", "Where the asymmetry is near 1, Vzz's sign and axis say little.", "The remaining notes are on the crystal's structure and ground state.", "The crystal lies 22 meV per atom above another structure of this formula, one built by analogy with a form of GeS₂, in space group P2_1/c, whose strongest bonds, judged by their lengths, form layers."]}, "run_times": {"this_property": ["r²SCAN single point with electric field gradients (6 atoms, 7×7×7 k-mesh): 3 s on 4 vCPUs (AMD EPYC).", "r²SCAN single point (6 atoms, 7×7×7 k-mesh): 4 s on 4 vCPUs (AMD EPYC).", "Together these used 28 vCPU-seconds."]}}